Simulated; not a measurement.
{"material": "amorphous SiO₂/largely crystalline HfO₂ with an oxide layer of 50% Dy and 50% Ge", "family": "dipole layers between amorphous silica and largely crystalline hafnia", "design": {"dopant": "Ge", "codopant": "Dy", "share": 50}, "added_cations_1e14_per_cm2": {"Dy": 3.63, "Ge": 3.63}, "method": "Learned potentials made this structure. NEP89 quenched the two films, and PET-MAD relaxed them, and then, with every mass set to 25 u, melted the middle of the stack at 5000 K, held it at 3200 K for 4.5 ps, cooled it to 1400 K in 9 ps and then to 100 K, and relaxed it. r²SCAN in our DFT code at 500 eV (PAW, Γ point, dipole correction) then relaxed it for up to 12 steps, towards 0.12 eV/Å. Atoms tagged 0 stayed where the potentials put them, and those tagged 2 moved as one body. The undoped stacks' and crystalline oxides' values were calculated beforehand in our DFT code, with the same PAW files. A threshold shift is the vacuum step of a blank, which is the same stack with a layer of HfO₂, less this stack's. The learned potential is poor for open 4f shells, so it melted Y in place of Dy, and only the DFT relaxation tells the two apart. There Dy is trivalent, with its 4f electrons held in the core, so their levels are left out of the gap.", "check_against_measurements": "This method missed its check: for six elements, differences between mean shifts were 0.32 V off, where 0.25 was allowed and predicting no change gives 0.44. That supports a large change's direction, and not its size. The other quantities are unchecked. Measured with Dy alone, in other stacks: about −0.25 V from a 1 nm cap, of which an unknown share reached the interface (Van Elshocht et al., Journal of Vacuum Science and Technology B 27, 209, 2009). No measured shift was compared for Ge.", "limits": "There is no silicon channel, gate metal or fixed charge, and the layer was put at the interface by hand. The potentials have no explicit long-range electrostatics. PET-MAD's energies favour large dipoles more than r²SCAN's do, so it probably exaggerates differences between layers. The slab's free faces can set its gap. The melt's height is fixed by an assumed volume for each oxide, which the added thickness mostly repeats.", "note": "This is one small glass. Its step scatters from glass to glass by 0.6 to 1.2 V, depending on the layer, so only the mean of many is a prediction. A state's shares are as our DFT code divides it among the atoms, and another division would give other shares.", "caution": "Some of these results are doubtful; see the notes after them.", "zero_of_the_shifts": "The blank only adds HfO₂ to HfO₂, which should shift nothing, yet its vacuum step lies 0.26 ± 0.05 V from that of the stack with no layer, for an unknown cause. So the zero of these shifts is unsure by about that much, and those from the blank were mostly more negative than the measured ones. This layer's mean shift is negative from the blank and positive from the stack with no layer, so the calculation doesn't show which way it moves a threshold.", "threshold_shift_of_all_cells_V": {"mean": -0.188, "standard_error": 0.068, "cells": 127, "mean_from_the_stack_with_no_layer": 0.074}, "r2SCAN": {"vacuum_step_hafnia_less_silica_eV": -1.246, "slab_gap_eV": 3.973, "highest_filled_state_shares": {"O": 0.95, "Si": 0.0, "Hf": 0.04, "Ge": 0.01, "Dy": 0.0}, "lowest_empty_state_shares": {"O": 0.58, "Si": 0.02, "Hf": 0.22, "Ge": 0.13, "Dy": 0.04}, "threshold_shift_V": -1.14, "largest_force_left_eV_per_angstrom": 0.108, "dopants": {"Dy": {"effective_coordination_number": 5.43, "oxygen_bond_angstrom": 2.277, "share_of_its_oxygens_on_Si": 0.42, "share_of_its_oxygens_on_Hf": 0.53}, "Ge": {"effective_coordination_number": 3.99, "oxygen_bond_angstrom": 1.759, "share_of_its_oxygens_on_Si": 0.25, "share_of_its_oxygens_on_Hf": 0.56}}, "Si_O_Si_bridges": 40, "oxygens_on_one_Si": 16, "O_O_bonds": 0}, "structure_from_the_learned_potentials": {"cell_angstrom": [10.5, 10.5, 29.0], "elements": "O Si Si Si O O O Si O O O Si Si O Si O Si Si Si O Si O O Si O O O Si Si O O O O O Si O O Si O O Si O O O O Si O O Si O O O O Si O Si O O O Si Si O O Si O O O O O O O O Hf O O Hf O O O O Hf O O Hf Hf O Hf O O O Hf O Hf O O O O O Hf O Hf O O O Hf O O Hf O O Hf Hf O O Hf O O O O Hf Hf O O O O Hf O Hf O O Hf O O O Hf O O O Hf O Hf O O Hf O O O Ge O Ge O Dy O O Dy O Dy O O Dy Ge O O Ge O O", "tags": "1110001111100100011011100101100111000101100000110010101100000111001000012121221112122112221111122121211122121111212222112211112222121122222211211111111111111111111111", "positions_angstrom": [[2.552, 5.215, 11.9], [3.876, 4.39, 11.366], [6.349, 7.47, 9.035], [1.159, 3.825, 5.88], [6.919, 7.622, 5.896], [6.469, 1.469, 6.117], [10.025, 4.317, 9.861], [8.936, 3.757, 10.942], [0.609, 0.913, 12.91], [10.48, 8.844, 12.277], [5.533, 8.647, 9.693], [8.874, 3.632, 6.205], [10.361, 4.846, 8.381], [1.553, 6.929, 13.653], [3.841, 4.795, 5.684], [1.033, 4.197, 7.467], [7.846, 0.888, 6.794], [8.194, 1.012, 9.892], [4.134, 9.389, 9.976], [4.77, 3.497, 5.285], [6.684, 5.826, 11.599], [1.136, 1.856, 16.073], [8.108, 8.99, 14.043], [8.081, 8.376, 6.779], [1.217, 0.791, 8.117], [7.695, 4.617, 11.526], [1.856, 8.238, 7.297], [5.901, 0.095, 11.764], [0.5, 10.465, 9.307], [8.982, 2.022, 6.499], [10.392, 9.069, 8.749], [5.107, 5.405, 11.773], [3.985, 3.016, 12.199], [6.997, 6.68, 12.93], [2.26, 1.358, 7.014], [3.602, 4.779, 7.283], [3.718, 9.927, 8.507], [1.052, 10.046, 12.112], [2.317, 4.683, 5.091], [8.095, 2.57, 10.243], [2.047, 5.35, 13.505], [7.567, 8.204, 8.339], [1.594, 2.268, 5.865], [10.159, 4.002, 5.254], [4.715, 6.122, 5.362], [6.066, 3.047, 6.168], [3.274, 8.317, 10.787], [5.621, 3.295, 14.665], [0.318, 7.854, 7.773], [0.245, 6.421, 8.547], [1.509, 10.306, 10.576], [8.157, 9.908, 6.238], [3.013, 0.552, 17.609], [4.162, 3.597, 8.225], [9.802, 3.535, 12.263], [8.559, 6.354, 16.68], [7.372, 3.883, 5.644], [3.384, 2.216, 7.826], [7.768, 0.681, 8.38], [3.17, 9.232, 7.131], [5.41, 7.195, 6.372], [3.955, 4.035, 9.782], [6.904, 6.547, 10.2], [9.857, 4.326, 13.698], [5.585, 6.609, 7.887], [2.811, 0.039, 6.238], [4.582, 0.222, 10.833], [9.612, 7.793, 6.652], [8.996, 4.578, 7.528], [4.389, 8.449, 6.44], [5.712, 3.369, 7.74], [9.146, 7.704, 15.975], [4.282, 10.422, 23.48], [9.926, 8.543, 20.029], [5.755, 10.423, 22.095], [2.155, 0.043, 19.215], [2.99, 8.679, 23.852], [8.275, 6.921, 21.901], [3.434, 1.546, 14.608], [5.965, 1.608, 17.036], [0.763, 4.996, 18.306], [8.278, 3.422, 21.902], [1.979, 6.554, 18.091], [4.282, 3.422, 23.483], [6.867, 5.175, 22.386], [7.25, 8.546, 20.208], [10.155, 7.822, 13.948], [5.75, 6.923, 22.093], [0.183, 1.672, 23.903], [0.183, 8.673, 23.905], [1.491, 0.55, 14.598], [9.75, 5.196, 19.722], [8.632, 3.381, 19.77], [9.574, 1.683, 20.225], [1.848, 5.164, 20.239], [3.029, 10.423, 21.894], [5.43, 8.671, 23.908], [7.383, 5.533, 15.954], [9.534, 3.422, 23.483], [2.255, 3.634, 18.029], [1.616, 5.177, 22.381], [4.394, 5.097, 19.843], [7.353, 3.745, 18.242], [0.279, 0.251, 18.381], [1.62, 1.674, 22.38], [0.498, 6.926, 22.09], [5.106, 7.65, 14.468], [6.87, 1.672, 22.388], [4.991, 7.22, 18.576], [6.653, 9.024, 16.34], [8.499, 9.671, 16.099], [6.33, 8.743, 18.316], [5.754, 3.423, 22.096], [7.192, 5.251, 20.302], [1.619, 8.675, 22.378], [0.503, 10.424, 22.089], [0.181, 5.174, 23.906], [5.428, 5.174, 23.909], [5.256, 10.22, 19.007], [3.101, 3.477, 19.856], [9.532, 6.923, 23.482], [8.28, 10.416, 21.902], [4.566, 2.462, 19.053], [7.289, 0.187, 10.95], [2.329, 8.682, 20.021], [9.007, 10.324, 19.9], [3.027, 3.425, 21.899], [9.537, 10.42, 23.482], [8.241, 5.175, 23.856], [8.243, 1.675, 23.857], [8.738, 6.978, 19.964], [2.987, 5.179, 23.852], [4.958, 4.542, 17.034], [9.567, 5.952, 13.623], [6.868, 8.673, 22.386], [3.023, 6.932, 21.896], [0.502, 3.425, 22.09], [2.991, 1.676, 23.851], [4.279, 6.924, 23.481], [5.431, 1.672, 23.908], [3.134, 6.855, 19.618], [8.997, 3.54, 14.755], [8.241, 8.672, 23.859], [5.952, 5.279, 18.61], [0.982, 4.273, 14.001], [10.041, 3.129, 18.113], [7.081, 1.619, 20.032], [4.697, 2.262, 13.601], [3.399, 5.275, 14.333], [10.408, 1.639, 17.29], [0.151, 9.602, 15.108], [7.471, 3.072, 16.128], [8.933, 1.186, 16.383], [5.697, 9.115, 12.456], [3.494, 7.864, 12.817], [8.161, 9.859, 18.141], [5.323, 5.495, 15.121], [9.762, 0.7, 10.017], [7.744, 6.838, 18.101], [3.733, 2.451, 16.76], [5.871, 1.341, 18.769], [2.005, 1.74, 20.25], [2.337, 9.679, 13.141], [6.581, 8.225, 13.708], [9.898, 5.553, 16.98], [5.894, 1.155, 12.98]]}, "structure_after_r2SCAN": {"cell_angstrom": [10.5, 10.5, 29.0], "elements": "O Si Si Si O O O Si O O O Si Si O Si O Si Si Si O Si O O Si O O O Si Si O O O O O Si O O Si O O Si O O O O Si O O Si O O O O Si O Si O O O Si Si O O Si O O O O O O O O Hf O O Hf O O O O Hf O O Hf Hf O Hf O O O Hf O Hf O O O O O Hf O Hf O O O Hf O O Hf O O Hf Hf O O Hf O O O O Hf Hf O O O O Hf O Hf O O Hf O O O Hf O O O Hf O Hf O O Hf O O O Ge O Ge O Dy O O Dy O Dy O O Dy Ge O O Ge O O", "tags": "1110001111100100011011100101100111000101100000110010101100000111001000012121221112122112221111122121211122121111212222112211112222121122222211211111111111111111111111", "positions_angstrom": [[2.877, 5.215, 12.022], [4.134, 4.352, 11.386], [6.399, 7.399, 9.032], [1.159, 3.825, 5.88], [6.919, 7.622, 5.896], [6.469, 1.469, 6.117], [10.086, 4.236, 9.838], [9.053, 3.614, 10.933], [0.814, 0.617, 12.92], [10.73, 8.534, 12.23], [5.553, 8.521, 9.75], [8.874, 3.632, 6.205], [10.361, 4.846, 8.381], [1.829, 6.677, 13.816], [3.841, 4.795, 5.684], [1.033, 4.197, 7.467], [7.846, 0.888, 6.794], [8.24, 0.938, 9.888], [4.157, 9.312, 9.957], [4.77, 3.497, 5.285], [6.944, 5.793, 11.548], [1.532, 1.466, 16.079], [8.309, 8.89, 14.055], [8.081, 8.376, 6.779], [1.217, 0.791, 8.117], [7.917, 4.556, 11.577], [1.856, 8.238, 7.297], [6.012, -0.062, 11.736], [0.54, 10.442, 9.313], [8.982, 2.022, 6.499], [10.392, 9.069, 8.749], [5.356, 5.393, 11.788], [4.259, 2.963, 12.18], [7.404, 6.765, 12.733], [2.26, 1.358, 7.014], [3.602, 4.779, 7.283], [3.718, 9.927, 8.507], [1.254, 9.774, 12.071], [2.317, 4.683, 5.091], [8.099, 2.488, 10.275], [2.329, 5.104, 13.631], [7.567, 8.204, 8.339], [1.594, 2.268, 5.865], [10.159, 4.002, 5.254], [4.715, 6.122, 5.362], [6.066, 3.047, 6.168], [3.293, 8.212, 10.731], [5.884, 3.076, 14.67], [0.318, 7.854, 7.773], [0.245, 6.421, 8.547], [1.583, 10.192, 10.536], [8.157, 9.908, 6.238], [3.444, 0.122, 17.592], [4.162, 3.597, 8.225], [9.98, 3.252, 12.177], [8.954, 5.957, 16.622], [7.372, 3.883, 5.644], [3.384, 2.216, 7.826], [7.768, 0.681, 8.38], [3.17, 9.232, 7.131], [5.41, 7.195, 6.372], [4.052, 4.045, 9.795], [7.046, 6.388, 10.074], [10.135, 3.994, 13.627], [5.585, 6.609, 7.887], [2.811, 0.039, 6.238], [4.655, 0.095, 10.86], [9.612, 7.793, 6.652], [8.996, 4.578, 7.528], [4.389, 8.449, 6.44], [5.712, 3.369, 7.74], [9.455, 7.324, 15.864], [4.807, 9.951, 23.446], [10.389, 8.141, 19.97], [6.279, 9.952, 22.062], [2.572, -0.423, 19.169], [3.514, 8.208, 23.819], [8.799, 6.45, 21.867], [3.705, 1.308, 14.519], [6.37, 1.169, 16.955], [1.227, 4.589, 18.248], [8.802, 2.951, 21.868], [2.476, 6.119, 18.035], [4.807, 2.951, 23.449], [7.391, 4.704, 22.353], [7.714, 8.081, 20.18], [10.41, 7.489, 13.9], [6.274, 6.452, 22.059], [0.708, 1.201, 23.87], [0.707, 8.202, 23.872], [1.779, 0.226, 14.541], [10.238, 4.795, 19.677], [9.118, 2.97, 19.726], [10.046, 1.255, 20.188], [2.32, 4.708, 20.19], [3.554, 9.952, 21.861], [5.955, 8.2, 23.874], [7.739, 5.152, 15.922], [10.059, 2.951, 23.45], [2.723, 3.21, 17.987], [2.14, 4.706, 22.347], [4.866, 4.642, 19.867], [7.821, 3.304, 18.2], [0.688, -0.171, 18.336], [2.144, 1.203, 22.346], [1.023, 6.454, 22.056], [5.344, 7.31, 14.362], [7.394, 1.201, 22.354], [5.441, 6.745, 18.544], [7.0, 8.549, 16.311], [8.852, 9.337, 16.052], [6.759, 8.288, 18.288], [6.279, 2.952, 22.062], [7.7, 4.768, 20.278], [2.143, 8.204, 22.345], [1.028, 9.953, 22.056], [0.706, 4.703, 23.872], [5.952, 4.703, 23.875], [5.705, 9.777, 18.968], [3.564, 3.018, 19.815], [10.057, 6.452, 23.449], [8.805, 9.945, 21.869], [5.067, 2.045, 19.032], [7.378, 0.001, 10.881], [2.807, 8.216, 19.996], [9.432, 9.924, 19.844], [3.552, 2.954, 21.865], [10.062, 9.949, 23.448], [8.765, 4.704, 23.823], [8.768, 1.204, 23.824], [9.23, 6.572, 19.924], [3.512, 4.708, 23.818], [5.393, 4.092, 17.088], [9.846, 5.619, 13.57], [7.392, 8.202, 22.352], [3.547, 6.461, 21.863], [1.026, 2.954, 22.057], [3.515, 1.204, 23.818], [4.804, 6.454, 23.447], [5.956, 1.201, 23.875], [3.606, 6.393, 19.591], [9.346, 3.171, 14.709], [8.765, 8.201, 23.825], [6.419, 4.821, 18.646], [1.264, 3.951, 13.88], [10.526, 2.74, 18.115], [7.587, 1.119, 19.932], [4.932, 2.127, 13.558], [3.627, 4.876, 14.51], [10.8, 1.238, 17.282], [0.41, 9.282, 15.078], [7.786, 2.736, 16.07], [9.291, 0.851, 16.418], [5.807, 9.008, 12.522], [3.718, 7.561, 12.694], [8.564, 9.408, 18.088], [5.562, 5.23, 15.278], [9.818, 0.692, 10.023], [8.198, 6.414, 18.075], [4.145, 2.023, 16.724], [6.329, 0.889, 18.695], [2.5, 1.267, 20.209], [2.568, 9.396, 13.069], [6.783, 8.096, 13.727], [10.325, 5.2, 16.937], [6.124, 1.061, 12.885]]}, "notes_on_the_results": {"known_limit": "Where our DFT code holds a lanthanide's 4f shell in the core, it uses pslibrary's PAW files with an added f projector. That projector was set by agreement with VASP, so a repeat in VASP isn't wholly independent. "}, "run_times": ["melt and quench of 2 cells with the learned potential PET-MAD, 64 runs (166 atoms): 1,964 to 5,375 s each on 4 vCPUs (AMD EPYC, Intel Xeon).", "r²SCAN relaxation in our DFT code, 128 runs (166 atoms): 105 to 1,311 s each on 16 vCPUs (AMD EPYC, Intel Xeon).", "HSE06 single point in our DFT code, 4 runs (166 atoms): 472 to 553 s each on 16 vCPUs (AMD EPYC)."]}